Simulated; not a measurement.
{"formula": "ScTe2", "space_group": "Immm", "property": "phonon-limited electrical resistivity", "method": {"name": "Harmonic phonons and their coupling to the electrons by linear response in r²SCAN, without spin–orbit coupling, and then the Boltzmann equation, whose result our own script scales to the converged plasma energy", "program": "dft", "known_error": "In our tests it gave 0.35 to 1.6 times the measured resistivities of 37 compounds, and typically 0.85 times."}, "notes": ["The mesh of phonons stands for a supercell 12 Å wide. The electrons' smearing of 0.4 eV, with which the phonons were calculated, can hide a weak charge-density wave. For the sums over the Fermi surface, the phonons and their coupling were interpolated onto a much denser mesh.", "The resistivity that is given without an axis is the inverse of the conductivity's mean over directions, the mean free path is a mean too, and the plasma energy a root mean square.", "In our tests on 20 superconductors, λ in r²SCAN was typically 1.5 times the value inferred from experiment."], "caution": "Some of these results are doubtful; see the notes after them.", "structure": {"cell": {"a": 3.978, "b": 5.927, "c": 13.742}, "sites": [["Sc", "4i", 0, 0, 0.3651], ["Te", "4g", 0, 0.2518, 0], ["Te", "4j", 0.5, 0, 0.2134]], "relaxed_in": "r²SCAN+rVV10", "starting_structure": "a calculated one from the Alexandria database"}, "values": {"resistivity_300K_microohm_cm": 41, "resistivity_by_axis_300K_microohm_cm": {"a": 100, "b": 16, "c": 550}, "resistivity_rise_300K_percent_per_K": 0.35, "resistivity_77K_microohm_cm": 7.9, "resistivity_of_8nm_wire_along_best_of_three_axes_300K_microohm_cm": 19, "current_weighted_mean_free_path_300K_nm": 5.9, "drude_lifetime_300K_fs": 7.4, "electronic_thermal_conductivity_by_wiedemann_franz_300K_W_per_m_K": 18, "plasma_energy_eV": 4.0, "plasma_energy_by_axis_eV": {"a": 2.4, "b": 6.4, "c": 0.96}, "root_mean_square_fermi_speed_1e6_m_per_s": 0.78, "states_of_both_spins_at_fermi_level_per_eV_per_atom": 0.28, "electron_phonon_coupling_lambda": 0.45, "transport_electron_phonon_coupling": 0.56, "phonon_energy_below_which_half_of_the_transport_coupling_lies_meV": 12, "phonon_energy_below_which_half_of_the_resistivity_at_77K_lies_meV": 9.9}, "ground_state": {"method": "r²SCAN+rVV10", "program": "dft", "energy_above_hull_meV_per_atom": 56, "magnetic_order": "none"}, "notes_on_the_results": {"notes": ["The values aren't for the structure given, but for the one to which it relaxes again in r²SCAN without dispersion forces, where its volume is 1.8% larger.", "In μΩ cm, the resistivity is 1207 times the transport coupling, λ_tr, over the square of the plasma energy in eV, times 0.97 for how fully 300 K excites the phonons, and times 0.99 for the rest: the current favours the states that scatter least, and the bands change within kT of the Fermi level. The rise with temperature and the value at 77 K are by Ziman's formula, which at 77 K lay 10 to 80% above the full Boltzmann equation in our tests.", "The wire is a square one along b, the best of three directions at right angles, whose walls scatter every electron diffusely. Wires in other directions may differ: in our two tests on cubic metals, they gave up to 7% more in NiAl, and about twice as much in ReO₃.", "The mean free path isn't scaled to the converged plasma energy, and its convergence with the mesh for the Fermi surface wasn't checked. With an eighth of the points on the mesh for the Fermi surface, the resistivity comes out 5% lower, and changes by up to 6% along single directions, and the wire's differs by 6%. That is usually mostly the coarser mesh's own error, and no error bar. The full mesh's density of states is within 3% of the converged one. The phonons' own mesh wasn't refined. The phonons were calculated directly at none of the wavevectors that would double the primitive cell, so an instability there could be missed."]}, "run_times": {"this_property": ["r²SCAN single point, 2 runs (6 atoms): 6 s (60 k-points) and 17 s (560 k-points) on 4 vCPUs (AMD EPYC).", "r²SCAN relaxation (6 atoms, 240 k-points, 5 steps): 17 s on 4 vCPUs (AMD EPYC).", "r²SCAN relaxation (6 atoms, 560 k-points, 5 steps): 12 s on 16 vCPUs (AMD EPYC).", "r²SCAN DFPT electron–phonon coupling with its ground state, Boltzmann resistivity and Eliashberg equations (6 atoms, 243 k-points, 9-point q-mesh, 4,608-point fine k- and q-mesh): 21 min on 60 vCPUs (Intel Xeon).", "Together these used 21 vCPU-hours."]}}